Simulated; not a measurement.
{"formula": "WAl12", "space_group": "Im-3", "property": "shifts of the vibrations at Γ with pressure", "method": {"name": "harmonic modes at Γ, from force constants by perturbation theory in r²SCAN, in cells with 2% less and more volume, with the shape and atoms relaxed", "program": "The DFT code, with our own scripts for the modes and their slopes", "known_error": "In our only test on a metal, Sb, the slope was nearly twice the measured one, while in 14 insulators without moments, half of 62 measured slopes, all under 10 cm⁻¹ per GPa, were met within 0.4."}, "notes": ["A Grüneisen parameter is −d ln ν/d ln V, and a slope is that times the frequency over the bulk modulus, both at zero pressure and 0 K.", "In our tests, two codes' Grüneisen parameters differed by up to 0.15 for lines above 170 cm⁻¹, and mostly by up to 0.4 for those from 90 to 150, and none under 90 was compared. For a line near 90 cm⁻¹ that pressure softens fast, they were −5.9 and −4.4.", "The k-points can move a metal's low modes far: in our tests a denser mesh raised one by half in one metal, and made a large imaginary one real in another.", "The values leave out spin–orbit coupling."], "caution": "Some of these results are doubtful; see the notes after them.", "structure": {"cell": {"a": 7.539}, "sites": [["W", "2a", 0, 0, 0], ["Al", "24g", 0, 0.1869, 0.3074]], "relaxed_in": "r²SCAN", "starting_structure": "a calculated one from the Materials Project"}, "values": {"highest_mode_slope_cm-1_per_GPa": 5.3, "highest_mode_gruneisen_parameter": 1.31, "least_gruneisen_parameter_of_modes_from_50_cm-1": -0.2, "modes": [{"frequency_cm-1": 153, "symmetry": "Tg", "allowed_in": "Raman", "gruneisen_parameter": -0.2, "slope_cm-1_per_GPa": -0.4, "kinetic_energy_and_motion": "Al 100%"}, {"frequency_cm-1": 164, "symmetry": "Ag", "allowed_in": "Raman", "gruneisen_parameter": 4.5, "slope_cm-1_per_GPa": 7.7, "kinetic_energy_and_motion": "Al 100%"}, {"frequency_cm-1": 172, "symmetry": "Tu", "allowed_in": "infrared", "gruneisen_parameter": 1.66, "slope_cm-1_per_GPa": 3.0, "kinetic_energy_and_motion": "W 54%, Al 46%"}, {"frequency_cm-1": 190, "symmetry": "Tg", "allowed_in": "Raman", "gruneisen_parameter": 1.35, "slope_cm-1_per_GPa": 2.7, "kinetic_energy_and_motion": "Al 100%"}, {"frequency_cm-1": 213, "symmetry": "Tu", "allowed_in": "infrared", "gruneisen_parameter": 1.71, "slope_cm-1_per_GPa": 3.8, "kinetic_energy_and_motion": "Al 100%"}, {"frequency_cm-1": 214, "symmetry": "Eg", "allowed_in": "Raman", "gruneisen_parameter": 2.79, "slope_cm-1_per_GPa": 6.3, "kinetic_energy_and_motion": "Al 100%"}, {"frequency_cm-1": 230, "symmetry": "Au", "allowed_in": "neither Raman nor infrared", "gruneisen_parameter": 0.24, "slope_cm-1_per_GPa": 0.6, "kinetic_energy_and_motion": "Al 100%"}, {"frequency_cm-1": 246, "symmetry": "Eu", "allowed_in": "neither Raman nor infrared", "gruneisen_parameter": 1.61, "slope_cm-1_per_GPa": 4.2, "kinetic_energy_and_motion": "Al 100%"}, {"frequency_cm-1": 248, "symmetry": "Tg", "allowed_in": "Raman", "gruneisen_parameter": 1.11, "slope_cm-1_per_GPa": 2.9, "kinetic_energy_and_motion": "Al 100%"}, {"frequency_cm-1": 249, "symmetry": "Tu", "allowed_in": "infrared", "gruneisen_parameter": 2.02, "slope_cm-1_per_GPa": 5.3, "kinetic_energy_and_motion": "Al 95%"}, {"frequency_cm-1": 306, "symmetry": "Tu", "allowed_in": "infrared", "gruneisen_parameter": 1.66, "slope_cm-1_per_GPa": 5.3, "kinetic_energy_and_motion": "Al 95%"}, {"frequency_cm-1": 315, "symmetry": "Tg", "allowed_in": "Raman", "gruneisen_parameter": 1.21, "slope_cm-1_per_GPa": 4.0, "kinetic_energy_and_motion": "Al 100%"}, {"frequency_cm-1": 329, "symmetry": "Tu", "allowed_in": "infrared", "gruneisen_parameter": 1.65, "slope_cm-1_per_GPa": 5.7, "kinetic_energy_and_motion": "Al 99%"}, {"frequency_cm-1": 330, "symmetry": "Eg", "allowed_in": "Raman", "gruneisen_parameter": 1.89, "slope_cm-1_per_GPa": 6.5, "kinetic_energy_and_motion": "Al 100%"}, {"frequency_cm-1": 386, "symmetry": "Ag", "allowed_in": "Raman", "gruneisen_parameter": 1.31, "slope_cm-1_per_GPa": 5.3, "kinetic_energy_and_motion": "Al 100%"}], "bulk_modulus_GPa": 95}, "ground_state": {"method": "r²SCAN", "program": "dft", "energy_above_hull_meV_per_atom": 17, "magnetic_order": "none"}, "notes_on_the_results": {"notes": ["If it's really a metal, free electrons largely hide the infrared lines.", "A separate calculation of its harmonic spectrum, by frozen waves, found no imaginary mode at its own wavevectors."]}, "run_times": {"this_property": ["r²SCAN relaxation in a fixed cell, 3 runs (13 atoms, 8×8×8 k-mesh): from 7 s (3 steps) to 16 s (4 steps) on 16 vCPUs (AMD EPYC), summing to 30 s.", "r²SCAN DFPT Γ-point phonons with their ground state, 3 runs (13 atoms, 8×8×8 k-mesh): 2.2 to 2.5 min each on 16 vCPUs (AMD EPYC), summing to 7.0 min.", "Together these used 2.0 vCPU-hours."]}}